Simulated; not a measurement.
{"series": "A molecule breaks one of a surface atom's bonds (the etchant: H₂O; the proton's relay: none; the surface: Si₀.₅Ge₀.₅(100)-(2×1), with one H on each dimer atom; the site: 5; the bond: to *Ge (a back bond); the atom's bonds to the solid: 3)", "what_changes": "the atom's end groups", "about": "These values are gathered from the members' own records, and the series may have further members that aren't given here. A pair of members is compared in the methods that have both. The methods disagree on it if two put it in opposite orders, each by more than any stated margin, and it's otherwise too close to tell if one is within that margin. Signs are counted likewise. A percentage is null where the mean size is within the margin. Agreement between methods doesn't show that they're right.", "quantities": [{"quantity": "the barrier from the lowest earlier minimum on the surface to the saddle, in eV", "methods_and_checks": ["Plane-wave PAW DFT on slabs in VASP 6.6.1, with no zero-point terms. A learned potential proposed the structures, r²SCAN+rVV10 converged them, and any other method is a single point on those. Where 17 saddles from the same search were set against experiments, mostly for small molecules on silicon and metals, r²SCAN+rVV10's energy from the gas was off by 0.38 eV on average (70% of their mean size), and too low in 16. Against seven measured activation energies of eliminations from silanes, halodisilanes and germanes in the gas, r²SCAN+rVV10 with zero-point terms was off by 0.18 eV on average (8%), and missed our mark on the changes between like reactions (0.28 eV off, or about 100% of their mean size). On those molecules ωB97M-V (7%) and CCSD(T) (5%) met our marks. The highest step of one atom's removal didn't predict the measured activation energies of eight whole etches of Si and SiO₂, and missed our mark. Three of those, all by halogens or their atoms, had a stage for which no path to a stable product was found, and the other five were off by 0.8 eV on average (about 80%). These checks, and any counts of repeated searches, are from calculations in our DFT code, another code. The quickest 26 of 28 steps that were searched afresh in both codes had the same sort of outcome, though in one a search found only a part of the path. Their r²SCAN+rVV10 barriers and other energies differed by a mean 0.018 eV (under 2%), and by at most 0.05 eV but for two reaction energies (0.13 and 0.28 eV), whose searches probably found different products. The other 2 weren't compared. RPBE has no dispersion term, so can put a state that dispersion binds, as it does a large adsorbed molecule, far too high. The methods' agreement is therefore also counted without it. A value “on a cluster” is a hybrid's on the slab, corrected to the named method on a cluster that is cut from it, and so isn't independent of that hybrid's."], "members": [{"member": "(OH)", "note": "Its own record lists a doubt.", "r²SCAN+rVV10": 1.76, "HSE06-D3(BJ)": 1.91, "rev-vdW-DF2": 1.72, "RPBE": 1.82, "ωB97M-V on a cluster": 1.95}, {"member": "H", "note": "Its own record lists a doubt.", "r²SCAN+rVV10": 1.78, "HSE06-D3(BJ)": 1.9, "rev-vdW-DF2": 1.69, "RPBE": 1.81, "ωB97M-V on a cluster": 1.97}], "agreement": {"margin": 0.03, "all methods but RPBE and ωB97M-V on a cluster": {"on_each_member's_sign": {"agree": 2, "disagree": 0}, "on_each_pair's_order": {"agree": 0, "disagree": 0, "too_close_to_tell": 1}}, "all methods": {"on_each_member's_sign": {"agree": 2, "disagree": 0}, "on_each_pair's_order": {"agree": 0, "disagree": 0, "too_close_to_tell": 1}}, "HSE06-D3(BJ) against r²SCAN+rVV10": {"on_each_member's_sign": {"agree": 2, "disagree": 0}, "on_each_pair's_order": {"agree": 0, "disagree": 0, "too_close_to_tell": 1}, "mean_difference": 0.135, "mean_absolute_difference_as_percent_of_the_mean_size": 7.6, "mean_absolute_difference_in_changes_between_members_as_percent_of_their_mean_size": null}, "rev-vdW-DF2 against r²SCAN+rVV10": {"on_each_member's_sign": {"agree": 2, "disagree": 0}, "on_each_pair's_order": {"agree": 0, "disagree": 0, "too_close_to_tell": 1}, "mean_difference": -0.065, "mean_absolute_difference_as_percent_of_the_mean_size": 3.7, "mean_absolute_difference_in_changes_between_members_as_percent_of_their_mean_size": null}, "RPBE against r²SCAN+rVV10": {"on_each_member's_sign": {"agree": 2, "disagree": 0}, "on_each_pair's_order": {"agree": 0, "disagree": 0, "too_close_to_tell": 1}, "mean_difference": 0.045, "mean_absolute_difference_as_percent_of_the_mean_size": 2.5, "mean_absolute_difference_in_changes_between_members_as_percent_of_their_mean_size": null}, "ωB97M-V on a cluster against r²SCAN+rVV10": {"on_each_member's_sign": {"agree": 2, "disagree": 0}, "on_each_pair's_order": {"agree": 0, "disagree": 0, "too_close_to_tell": 1}, "mean_difference": 0.19, "mean_absolute_difference_as_percent_of_the_mean_size": 10.7, "mean_absolute_difference_in_changes_between_members_as_percent_of_their_mean_size": null}}}, {"quantity": "the largest rise on the whole way from the reactants to the products, any desorption included, in eV", "methods_and_checks": ["Plane-wave PAW DFT on slabs in VASP 6.6.1, with no zero-point terms. A learned potential proposed the structures, r²SCAN+rVV10 converged them, and any other method is a single point on those. Where 17 saddles from the same search were set against experiments, mostly for small molecules on silicon and metals, r²SCAN+rVV10's energy from the gas was off by 0.38 eV on average (70% of their mean size), and too low in 16. Against seven measured activation energies of eliminations from silanes, halodisilanes and germanes in the gas, r²SCAN+rVV10 with zero-point terms was off by 0.18 eV on average (8%), and missed our mark on the changes between like reactions (0.28 eV off, or about 100% of their mean size). On those molecules ωB97M-V (7%) and CCSD(T) (5%) met our marks. The highest step of one atom's removal didn't predict the measured activation energies of eight whole etches of Si and SiO₂, and missed our mark. Three of those, all by halogens or their atoms, had a stage for which no path to a stable product was found, and the other five were off by 0.8 eV on average (about 80%). These checks, and any counts of repeated searches, are from calculations in our DFT code, another code. The quickest 26 of 28 steps that were searched afresh in both codes had the same sort of outcome, though in one a search found only a part of the path. Their r²SCAN+rVV10 barriers and other energies differed by a mean 0.018 eV (under 2%), and by at most 0.05 eV but for two reaction energies (0.13 and 0.28 eV), whose searches probably found different products. The other 2 weren't compared. RPBE has no dispersion term, so can put a state that dispersion binds, as it does a large adsorbed molecule, far too high. The methods' agreement is therefore also counted without it. A value “on a cluster” is a hybrid's on the slab, corrected to the named method on a cluster that is cut from it, and so isn't independent of that hybrid's."], "members": [{"member": "(OH)", "note": "Its own record lists a doubt.", "r²SCAN+rVV10": 1.76, "HSE06-D3(BJ)": 1.91, "rev-vdW-DF2": 1.72, "RPBE": 1.82, "ωB97M-V on a cluster": 1.95}, {"member": "H", "note": "Its own record lists a doubt.", "r²SCAN+rVV10": 1.78, "HSE06-D3(BJ)": 1.9, "rev-vdW-DF2": 1.69, "RPBE": 1.88, "ωB97M-V on a cluster": 1.97}], "agreement": {"margin": 0.03, "all methods but RPBE and ωB97M-V on a cluster": {"on_each_member's_sign": {"agree": 2, "disagree": 0}, "on_each_pair's_order": {"agree": 0, "disagree": 0, "too_close_to_tell": 1}}, "all methods": {"on_each_member's_sign": {"agree": 2, "disagree": 0}, "on_each_pair's_order": {"agree": 0, "disagree": 0, "too_close_to_tell": 1}}, "HSE06-D3(BJ) against r²SCAN+rVV10": {"on_each_member's_sign": {"agree": 2, "disagree": 0}, "on_each_pair's_order": {"agree": 0, "disagree": 0, "too_close_to_tell": 1}, "mean_difference": 0.135, "mean_absolute_difference_as_percent_of_the_mean_size": 7.6, "mean_absolute_difference_in_changes_between_members_as_percent_of_their_mean_size": null}, "rev-vdW-DF2 against r²SCAN+rVV10": {"on_each_member's_sign": {"agree": 2, "disagree": 0}, "on_each_pair's_order": {"agree": 0, "disagree": 0, "too_close_to_tell": 1}, "mean_difference": -0.065, "mean_absolute_difference_as_percent_of_the_mean_size": 3.7, "mean_absolute_difference_in_changes_between_members_as_percent_of_their_mean_size": null}, "RPBE against r²SCAN+rVV10": {"on_each_member's_sign": {"agree": 2, "disagree": 0}, "on_each_pair's_order": {"agree": 0, "disagree": 0, "too_close_to_tell": 1}, "mean_difference": 0.08, "mean_absolute_difference_as_percent_of_the_mean_size": 4.5, "mean_absolute_difference_in_changes_between_members_as_percent_of_their_mean_size": null}, "ωB97M-V on a cluster against r²SCAN+rVV10": {"on_each_member's_sign": {"agree": 2, "disagree": 0}, "on_each_pair's_order": {"agree": 0, "disagree": 0, "too_close_to_tell": 1}, "mean_difference": 0.19, "mean_absolute_difference_as_percent_of_the_mean_size": 10.7, "mean_absolute_difference_in_changes_between_members_as_percent_of_their_mean_size": null}}}, {"quantity": "the saddle's energy from the gas, in eV", "methods_and_checks": ["Plane-wave PAW DFT on slabs in VASP 6.6.1, with no zero-point terms. A learned potential proposed the structures, r²SCAN+rVV10 converged them, and any other method is a single point on those. Where 17 saddles from the same search were set against experiments, mostly for small molecules on silicon and metals, r²SCAN+rVV10's energy from the gas was off by 0.38 eV on average (70% of their mean size), and too low in 16. Against seven measured activation energies of eliminations from silanes, halodisilanes and germanes in the gas, r²SCAN+rVV10 with zero-point terms was off by 0.18 eV on average (8%), and missed our mark on the changes between like reactions (0.28 eV off, or about 100% of their mean size). On those molecules ωB97M-V (7%) and CCSD(T) (5%) met our marks. The highest step of one atom's removal didn't predict the measured activation energies of eight whole etches of Si and SiO₂, and missed our mark. Three of those, all by halogens or their atoms, had a stage for which no path to a stable product was found, and the other five were off by 0.8 eV on average (about 80%). These checks, and any counts of repeated searches, are from calculations in our DFT code, another code. The quickest 26 of 28 steps that were searched afresh in both codes had the same sort of outcome, though in one a search found only a part of the path. Their r²SCAN+rVV10 barriers and other energies differed by a mean 0.018 eV (under 2%), and by at most 0.05 eV but for two reaction energies (0.13 and 0.28 eV), whose searches probably found different products. The other 2 weren't compared. RPBE has no dispersion term, so can put a state that dispersion binds, as it does a large adsorbed molecule, far too high. The methods' agreement is therefore also counted without it. A value “on a cluster” is a hybrid's on the slab, corrected to the named method on a cluster that is cut from it, and so isn't independent of that hybrid's."], "members": [{"member": "(OH)", "note": "Its own record lists a doubt.", "r²SCAN+rVV10": 1.26, "HSE06-D3(BJ)": 1.45, "rev-vdW-DF2": 1.26, "RPBE": 1.75, "ωB97M-V on a cluster": 1.47}, {"member": "H", "note": "Its own record lists a doubt.", "r²SCAN+rVV10": 1.52, "HSE06-D3(BJ)": 1.67, "rev-vdW-DF2": 1.47, "RPBE": 1.88, "ωB97M-V on a cluster": 1.72}], "agreement": {"margin": 0.03, "all methods but RPBE and ωB97M-V on a cluster": {"on_each_member's_sign": {"agree": 2, "disagree": 0}, "on_each_pair's_order": {"agree": 1, "disagree": 0}}, "all methods": {"on_each_member's_sign": {"agree": 2, "disagree": 0}, "on_each_pair's_order": {"agree": 1, "disagree": 0}}, "HSE06-D3(BJ) against r²SCAN+rVV10": {"on_each_member's_sign": {"agree": 2, "disagree": 0}, "on_each_pair's_order": {"agree": 1, "disagree": 0}, "mean_difference": 0.17, "mean_absolute_difference_as_percent_of_the_mean_size": 12.2, "mean_absolute_difference_in_changes_between_members_as_percent_of_their_mean_size": 15.4}, "rev-vdW-DF2 against r²SCAN+rVV10": {"on_each_member's_sign": {"agree": 2, "disagree": 0}, "on_each_pair's_order": {"agree": 1, "disagree": 0}, "mean_difference": -0.025, "mean_absolute_difference_as_percent_of_the_mean_size": 1.8, "mean_absolute_difference_in_changes_between_members_as_percent_of_their_mean_size": 19.2}, "RPBE against r²SCAN+rVV10": {"on_each_member's_sign": {"agree": 2, "disagree": 0}, "on_each_pair's_order": {"agree": 1, "disagree": 0}, "mean_difference": 0.425, "mean_absolute_difference_as_percent_of_the_mean_size": 30.6, "mean_absolute_difference_in_changes_between_members_as_percent_of_their_mean_size": 50.0}, "ωB97M-V on a cluster against r²SCAN+rVV10": {"on_each_member's_sign": {"agree": 2, "disagree": 0}, "on_each_pair's_order": {"agree": 1, "disagree": 0}, "mean_difference": 0.205, "mean_absolute_difference_as_percent_of_the_mean_size": 14.7, "mean_absolute_difference_in_changes_between_members_as_percent_of_their_mean_size": 3.8}}}, {"quantity": "the adsorption energy, in eV", "methods_and_checks": ["Plane-wave PAW DFT on slabs in VASP 6.6.1, with no zero-point terms. A learned potential proposed the structures, r²SCAN+rVV10 converged them, and any other method is a single point on those. Where 17 saddles from the same search were set against experiments, mostly for small molecules on silicon and metals, r²SCAN+rVV10's energy from the gas was off by 0.38 eV on average (70% of their mean size), and too low in 16. Against seven measured activation energies of eliminations from silanes, halodisilanes and germanes in the gas, r²SCAN+rVV10 with zero-point terms was off by 0.18 eV on average (8%), and missed our mark on the changes between like reactions (0.28 eV off, or about 100% of their mean size). On those molecules ωB97M-V (7%) and CCSD(T) (5%) met our marks. The highest step of one atom's removal didn't predict the measured activation energies of eight whole etches of Si and SiO₂, and missed our mark. Three of those, all by halogens or their atoms, had a stage for which no path to a stable product was found, and the other five were off by 0.8 eV on average (about 80%). These checks, and any counts of repeated searches, are from calculations in our DFT code, another code. The quickest 26 of 28 steps that were searched afresh in both codes had the same sort of outcome, though in one a search found only a part of the path. Their r²SCAN+rVV10 barriers and other energies differed by a mean 0.018 eV (under 2%), and by at most 0.05 eV but for two reaction energies (0.13 and 0.28 eV), whose searches probably found different products. The other 2 weren't compared. RPBE has no dispersion term, so can put a state that dispersion binds, as it does a large adsorbed molecule, far too high. The methods' agreement is therefore also counted without it. A value “on a cluster” is a hybrid's on the slab, corrected to the named method on a cluster that is cut from it, and so isn't independent of that hybrid's."], "members": [{"member": "(OH)", "note": "Its own record lists a doubt.", "r²SCAN+rVV10": -0.5, "HSE06-D3(BJ)": -0.46, "rev-vdW-DF2": -0.46, "RPBE": -0.07, "ωB97M-V on a cluster": -0.48}, {"member": "H", "note": "Its own record lists a doubt.", "r²SCAN+rVV10": -0.26, "HSE06-D3(BJ)": -0.24, "rev-vdW-DF2": -0.23, "RPBE": 0.08, "ωB97M-V on a cluster": -0.25}], "agreement": {"margin": 0.03, "all methods but RPBE and ωB97M-V on a cluster": {"on_each_member's_sign": {"agree": 2, "disagree": 0}, "on_each_pair's_order": {"agree": 1, "disagree": 0}}, "all methods": {"on_each_member's_sign": {"agree": 1, "disagree": 1}, "on_each_pair's_order": {"agree": 1, "disagree": 0}}, "HSE06-D3(BJ) against r²SCAN+rVV10": {"on_each_member's_sign": {"agree": 2, "disagree": 0}, "on_each_pair's_order": {"agree": 1, "disagree": 0}, "mean_difference": 0.03, "mean_absolute_difference_as_percent_of_the_mean_size": 7.9, "mean_absolute_difference_in_changes_between_members_as_percent_of_their_mean_size": 8.3}, "rev-vdW-DF2 against r²SCAN+rVV10": {"on_each_member's_sign": {"agree": 2, "disagree": 0}, "on_each_pair's_order": {"agree": 1, "disagree": 0}, "mean_difference": 0.035, "mean_absolute_difference_as_percent_of_the_mean_size": 9.2, "mean_absolute_difference_in_changes_between_members_as_percent_of_their_mean_size": 4.2}, "RPBE against r²SCAN+rVV10": {"on_each_member's_sign": {"agree": 1, "disagree": 1}, "on_each_pair's_order": {"agree": 1, "disagree": 0}, "mean_difference": 0.385, "mean_absolute_difference_as_percent_of_the_mean_size": 101.3, "mean_absolute_difference_in_changes_between_members_as_percent_of_their_mean_size": 37.5}, "ωB97M-V on a cluster against r²SCAN+rVV10": {"on_each_member's_sign": {"agree": 2, "disagree": 0}, "on_each_pair's_order": {"agree": 1, "disagree": 0}, "mean_difference": 0.015, "mean_absolute_difference_as_percent_of_the_mean_size": 3.9, "mean_absolute_difference_in_changes_between_members_as_percent_of_their_mean_size": 4.2}}}, {"quantity": "the reaction energy, in eV", "methods_and_checks": ["Plane-wave PAW DFT on slabs in VASP 6.6.1, with no zero-point terms. A learned potential proposed the structures, r²SCAN+rVV10 converged them, and any other method is a single point on those. Where 17 saddles from the same search were set against experiments, mostly for small molecules on silicon and metals, r²SCAN+rVV10's energy from the gas was off by 0.38 eV on average (70% of their mean size), and too low in 16. Against seven measured activation energies of eliminations from silanes, halodisilanes and germanes in the gas, r²SCAN+rVV10 with zero-point terms was off by 0.18 eV on average (8%), and missed our mark on the changes between like reactions (0.28 eV off, or about 100% of their mean size). On those molecules ωB97M-V (7%) and CCSD(T) (5%) met our marks. The highest step of one atom's removal didn't predict the measured activation energies of eight whole etches of Si and SiO₂, and missed our mark. Three of those, all by halogens or their atoms, had a stage for which no path to a stable product was found, and the other five were off by 0.8 eV on average (about 80%). These checks, and any counts of repeated searches, are from calculations in our DFT code, another code. The quickest 26 of 28 steps that were searched afresh in both codes had the same sort of outcome, though in one a search found only a part of the path. Their r²SCAN+rVV10 barriers and other energies differed by a mean 0.018 eV (under 2%), and by at most 0.05 eV but for two reaction energies (0.13 and 0.28 eV), whose searches probably found different products. The other 2 weren't compared. RPBE has no dispersion term, so can put a state that dispersion binds, as it does a large adsorbed molecule, far too high. The methods' agreement is therefore also counted without it. A value “on a cluster” is a hybrid's on the slab, corrected to the named method on a cluster that is cut from it, and so isn't independent of that hybrid's."], "members": [{"member": "(OH)", "note": "Its own record lists a doubt.", "r²SCAN+rVV10": 0.51, "HSE06-D3(BJ)": 0.68, "rev-vdW-DF2": 0.57, "RPBE": 1.01, "ωB97M-V on a cluster": 0.55}, {"member": "H", "note": "Its own record lists a doubt. It's to the lowest product found. The path's own is +0.83 eV in r²SCAN+rVV10. ", "r²SCAN+rVV10": 0.74, "HSE06-D3(BJ)": 0.87, "rev-vdW-DF2": 0.76, "RPBE": 1.17}], "agreement": {"margin": 0.03, "all methods but RPBE and ωB97M-V on a cluster": {"on_each_member's_sign": {"agree": 2, "disagree": 0}, "on_each_pair's_order": {"agree": 1, "disagree": 0}}, "all methods": {"on_each_member's_sign": {"agree": 2, "disagree": 0}, "on_each_pair's_order": {"agree": 1, "disagree": 0}}, "HSE06-D3(BJ) against r²SCAN+rVV10": {"on_each_member's_sign": {"agree": 2, "disagree": 0}, "on_each_pair's_order": {"agree": 1, "disagree": 0}, "mean_difference": 0.15, "mean_absolute_difference_as_percent_of_the_mean_size": 24.0, "mean_absolute_difference_in_changes_between_members_as_percent_of_their_mean_size": 17.4}, "rev-vdW-DF2 against r²SCAN+rVV10": {"on_each_member's_sign": {"agree": 2, "disagree": 0}, "on_each_pair's_order": {"agree": 1, "disagree": 0}, "mean_difference": 0.04, "mean_absolute_difference_as_percent_of_the_mean_size": 6.4, "mean_absolute_difference_in_changes_between_members_as_percent_of_their_mean_size": 17.4}, "RPBE against r²SCAN+rVV10": {"on_each_member's_sign": {"agree": 2, "disagree": 0}, "on_each_pair's_order": {"agree": 1, "disagree": 0}, "mean_difference": 0.465, "mean_absolute_difference_as_percent_of_the_mean_size": 74.4, "mean_absolute_difference_in_changes_between_members_as_percent_of_their_mean_size": 30.4}}}]}